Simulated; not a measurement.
{"series": "Guests put into the same voids of amorphous W₃₉Si₂₃N₃₈, in which only the guest changes", "guest": "Mo", "host": "amorphous W₃₉Si₂₃N₃₈", "what": "One extra Mo atom, put in turn into each cell's roomiest void and the roomiest that lies 4.5 Å or more from that, and the lowest way that was found out of the place in which it comes to rest. That can be the site of a host atom, which it has pushed away. These are single hops, often uphill or with neighbours moving too, and not a path across the film.", "method": "Plane-wave PAW DFT in our DFT code, in neutral cells at the host's own lattice, with a Gaussian smearing of 0.1 eV and no vibrational terms. r²SCAN relaxed the atoms to about 0.025 eV/Å, and ran climbing-image elastic bands to 0.06, at the one k-point (¼, ¼, ¼) and without the program's default test that a top has only one unstable direction. Its energies are single points with a search for lower electronic states, on a shifted 2×2×2 mesh, with a smooth cutoff centred on 510 eV, and are extrapolated to no smearing. PBEsol and RPBE have the same structures, scaled to the host's volume in that functional, with no relaxation or search of their own, so a very low barrier can come out negative. They start from r²SCAN's state, or for a foreign guest from V to Ni afresh, with a moment on it.", "search": "The learned potential PET-MAD-S 1.6 let the guest fall, up to six times, to any lower state that it found within 2 Å or behind a barrier under 0.3 eV. It then pulled it in up to 16 directions until it rested in a well 2 Å or more away, and relaxed up to six of those paths. r²SCAN ran up to four of the lowest. From r²SCAN's start, another learned potential then made bands to up to 32 points around the guest, and r²SCAN ran up to three of the lowest. Where r²SCAN met a lower start, both searches proposed again from there, for up to six rounds in all. r²SCAN's lowest band from the last start that moves the guest 1.8 Å or more is given, with any that ends in a well preferred. In 1 of the voids a like guest's result pointed to a much lower path or site, so its path, or its whole structure with this guest in its place, was tried too, with more rounds from any lower start. ", "definitions": "The solution energy is the cell's with the guest, less the host's and that of an atom of the guest's element. Where the host relaxed to a lower state once the guest was taken out, that state is the reference (host_settled_by_eV). The barrier is the path's top over its start, and the top over the element is the sum of those two. Any settling of the glass along the path counts in its top and end. An element's reference is its crystal, relaxed in each functional: body-centred cubic Mo. A rate is (kT/h) exp(−barrier/kT), with that prefactor assumed, for a guest that is already at the start. It ignores the hop back, and so is no rate of diffusion. Neighbours lie within 0.45 Å of the sum of the two covalent radii. Charges and volumes are Bader's, and are null where the program warned of unstable basins at or beside the guest, and for Be, whose charges proved erratic. Moments are Hirshfeld's, and in a host that is otherwise no magnet a small one on the cell alone may be an artefact. atoms_near lists those within 3.6 Å of the guest, by their x, y and z from it in Å. band is at the one k-point, and gives each image's distance of the guest from its start in Å, and its energy in eV. Of the other bands, an unfinished one was usually stopped as too high, so its top is no saddle, and one to no well ends under 0.05 eV below its top. band's_warnings are the program's own codes. estimated_change_at_a_relaxed_volume_eV comes from the pressures and the bulk modulus, and isn't included in any value.", "lab_check": "This missed its check. It rests on three loose measurements of Cu's activation energy, with a mark of 25% on average. The last probably includes the energy of solution, and our mean top over the element is 58% under it. We found no value that we could use for amorphous Ta–N, Ta–Si–N, Ti–Si–N, W–N or a carbide. In 32 scored cases in metallic glasses the same barrier was on average 53% off, and too low in all. So these single hops' barriers and rates shouldn't be taken for those of long-range diffusion. No solution energy was checked.", "known_errors": "Sites differ, so in nitrides and carbides a case's mean solution energy has a standard error of about 0.24 eV (34% of its typical size), and its mean barrier one of 0.23 eV (18%). In other hosts those are 0.16 eV (26%) and 0.18 eV (16%). A missed path leaves a barrier too high, and a missed site leaves a solution energy too high and usually its barrier too low. A settling of the glass that no run exposed counts as binding, and leaves a solution energy too low. The later rounds of the search lowered the first round's top by over 0.1 eV in 161 of 791 voids. In 5% of hops the motion across the top is chiefly the host's, so the barrier of the guest's own step may differ. In 15 cases, a search twice as hard from another seed moved 90 solution energies by a mean of 0.24 eV (31% of their mean size): 22 down and 14 up by over 0.1 eV, and at worst by 2.0. It moved 88 barriers by a mean of 0.29 eV (22% of their mean size): 22 down and 24 up by over 0.1 eV, and at worst by 2.5. It moved those 15 cases' mean barriers by a mean of 0.16 eV (12% of their mean size). Going from the one k-point to the mesh moved 1309 barriers of voids and vacancies by a mean of 0.05 eV (5% of their mean size), and a 3×3×3 mesh then moved 16 voids' barriers by a mean of 0.02 eV (1% of their mean size). VASP's r²SCAN, on the same structures, differed from 23 barriers by a mean of 0.005 eV (0.5% of their mean size). The test of a top's order left 13 voids' barriers unchanged, 12 of them in metallic glasses. Three more, in trial cells of nitrides, gave no comparison, as the repeat found a lower start. No larger cell was tried.", "the_host": {"cells": "3 periodic cells with no surface, chosen from four or five for a low energy and no strong Bragg peak, though so small a cell can be partly ordered or demixed. Learned potentials quenched them from the melt (NEP89, under 1 GPa, at about 7 and 30 K/ps), with springs to keep hot anions from pairing. The learned PET-MAD-S 1.6 annealed each briefly and kept whichever of 330 or more local disturbances, swaps of unlike atoms among them, lowered it, and r²SCAN relaxed it to about zero stress. Such a glass can still settle further, and a deposited film can be more porous, less pure or crystalline.", "atoms_in_a_cell": {"N": 43, "Si": 26, "W": 43}, "in_r²SCAN_without_spin": {"density_g_cm3": 10.99, "one_cell's_rough_bulk_modulus_GPa": 190, "states_at_the_Fermi_level_per_eV_and_atom": 0.27, "mean_Bader_charges_e": {"N": -1.89, "Si": 1.61, "W": 0.91}}}, "over_the_voids": {"solution_energy_eV": {"count": 6, "mean": {"r²SCAN": -0.14, "PBEsol": -0.45, "RPBE": -0.02}, "r²SCAN's_range": [-1.26], "methods'_agreement_beyond_0.05_eV": {"on_each_member's_sign": {"agree": 3, "disagree": 0, "too_close_to_tell": 3}, "on_each_pair's_order": {"agree": 12, "disagree": 2, "too_close_to_tell": 1}}}, "barrier_eV": {"count": 6, "mean": {"r²SCAN": 2.16, "PBEsol": 2.13, "RPBE": 2.05}, "r²SCAN's_range": [1.5, 3.19], "r²SCAN's_standard_error": 0.26, "methods'_agreement_beyond_0.05_eV": {"on_each_member's_sign": {"agree": 6, "disagree": 0}, "on_each_pair's_order": {"agree": 13, "disagree": 0, "too_close_to_tell": 2}}}, "top_over_the_element_eV": {"count": 6, "mean": {"r²SCAN": 2.01, "PBEsol": 1.68, "RPBE": 2.02}, "r²SCAN's_range": [1.35, 2.86], "r²SCAN's_standard_error": 0.21, "methods'_agreement_beyond_0.05_eV": {"on_each_member's_sign": {"agree": 6, "disagree": 0}, "on_each_pair's_order": {"agree": 12, "disagree": 2, "too_close_to_tell": 1}}}}, "voids": [{"cell": 1, "solution_energy_eV": {"PBEsol": -0.45, "RPBE": -0.33}, "barrier_eV": {"r²SCAN": 2.21, "PBEsol": 1.95, "RPBE": 2.09}, "top_over_the_element_eV": {"PBEsol": 1.5, "RPBE": 1.76}, "end_over_start_eV": {"r²SCAN": 1.08, "PBEsol": 0.87, "RPBE": 0.94}, "log10_of_the_hop's_rate_per_s": {"100 °C": {"r²SCAN": -16.9, "PBEsol": -13.4, "RPBE": -15.3, "spread": 3.5}, "400 °C": {"r²SCAN": -3.4, "PBEsol": -1.4, "RPBE": -2.5, "spread": 2.0}}, "in_r²SCAN": {"start's_distance_from_the_void_Å": 1.2, "at_the_start": {"neighbours": {"N": {"count": 2, "shortest_Å": 2.08, "mean_Å": 2.12}, "Si": {"count": 1, "shortest_Å": 2.42, "mean_Å": 2.42}, "W": {"count": 6, "shortest_Å": 2.69, "mean_Å": 2.89}}, "charge_e": 0.7, "volume_Å³": 15.5, "moment_μB": 0.0, "atoms_near": "N -0.57 -1.78 -0.92; N 1.05 -0.02 1.88; Si -2.36 0.43 -0.32; W -1.88 -1.73 0.84; W -0.78 0.68 2.53; W -0.69 1.71 -2.14; N 1.98 2.03 0.29; W 1.53 -2.32 -0.88; W 0.76 -2.17 2.02; W -1.61 2.60 0.47; Si 2.37 1.08 1.72; Si -0.55 -1.55 -2.70; Si 0.68 3.17 0.85; N 1.28 1.73 -2.62; N 2.45 -2.22 0.84; Si 2.58 1.95 -1.41; N 1.15 -1.74 -2.86"}, "host_atoms_displaced_over_1_Å_at_the_start": {"W": 1}, "rise_in_the_cell's_pressure_on_insertion_GPa": 1.71, "estimated_change_at_a_relaxed_volume_eV": {"solution_energy": -0.1, "barrier": 0.01}, "at_the_top": {"neighbours": {"N": {"count": 2, "shortest_Å": 2.05, "mean_Å": 2.24}, "Si": {"count": 1, "shortest_Å": 2.35, "mean_Å": 2.35}, "W": {"count": 3, "shortest_Å": 2.5, "mean_Å": 2.67}}, "charge_e": 0.65, "volume_Å³": 17.3, "moment_μB": 0.0, "atoms_near": "N 0.63 -1.63 -1.07; Si -1.42 -0.42 1.83; N -1.80 0.31 -1.59; W -0.50 2.43 0.31; W -0.28 -2.48 0.75; N 2.09 -0.28 1.81; W 0.60 0.81 2.74; Si 0.53 -1.73 -2.80; N -0.50 3.00 -1.65; Si 1.81 2.92 0.71"}, "moving_most_across_the_top": "the guest", "at_the_end": {"neighbours": {"N": {"count": 2, "shortest_Å": 1.95, "mean_Å": 2.0}, "Si": {"count": 2, "shortest_Å": 2.44, "mean_Å": 2.74}, "W": {"count": 5, "shortest_Å": 2.49, "mean_Å": 3.01}}, "charge_e": 0.77, "volume_Å³": 17.0, "moment_μB": 0.0}, "jump_Å": 2.01, "neighbours_left_behind": 4, "other_atoms_that_moved_over_1_Å": ["Si 2.1", "W 1.3"], "band": [[0.0, 0.0], [0.2, 0.34], [0.2, 0.62], [0.2, 0.72], [0.3, 1.1], [0.3, 1.89], [0.5, 1.23], [0.7, 1.42], [1.2, 2.19], [1.8, 1.3], [2.0, 1.09]], "other_bands'_tops_eV": ["2.47 (unfinished)", "2.53 (unfinished)", "2.62 (unfinished)", "2.73 (unfinished)", "3.04 (unfinished)"], "moved_with_spin": false, "rise_in_the_cell's_pressure_from_start_to_top_GPa": -0.11}}, {"cell": 1, "doubts": ["Some of these results are doubtful; see the notes after them."], "solution_energy_eV": {"r²SCAN": -1.26, "PBEsol": -1.47, "RPBE": -0.88}, "barrier_eV": {"r²SCAN": 3.19, "PBEsol": 3.3, "RPBE": 2.81}, "top_over_the_element_eV": {"r²SCAN": 1.93, "PBEsol": 1.82, "RPBE": 1.93}, "end_over_start_eV": {"r²SCAN": 2.84, "PBEsol": 2.86, "RPBE": 2.43}, "log10_of_the_hop's_rate_per_s": {"100 °C": {"r²SCAN": -30.2, "PBEsol": -31.6, "RPBE": -25.0, "spread": 6.6}, "400 °C": {"r²SCAN": -10.7, "PBEsol": -11.5, "RPBE": -7.9, "spread": 3.6}}, "host_settled_by_eV": {"r²SCAN": 0.89}, "in_r²SCAN": {"start's_distance_from_the_void_Å": 1.7, "at_the_start": {"neighbours": {"N": {"count": 3, "shortest_Å": 1.93, "mean_Å": 1.97}, "Si": {"count": 2, "shortest_Å": 2.47, "mean_Å": 2.7}, "W": {"count": 3, "shortest_Å": 2.7, "mean_Å": 2.96}}, "charge_e": 1.31, "volume_Å³": 14.3, "moment_μB": 0.0, "atoms_near": "N -1.37 -1.35 -0.17; N 1.21 0.93 1.22; N -0.71 1.89 -0.29; Si 1.21 -0.42 -2.11; W 1.45 2.23 -0.43; Si -2.04 -1.56 1.42; N -1.45 -0.31 2.53; W -0.45 1.76 -2.34; N 0.84 -3.03 0.45; Si -2.28 2.22 0.28; W -1.59 -1.79 -2.17; N -1.70 0.28 -2.89; Si 1.01 2.20 2.34; Si 2.19 -2.40 1.30; N 3.17 -1.61 0.06"}, "host_atoms_displaced_over_1_Å_at_the_start": {"N": 3, "Si": 1}, "rise_in_the_cell's_pressure_on_insertion_GPa": 0.46, "estimated_change_at_a_relaxed_volume_eV": {"solution_energy": -0.06, "barrier": -0.44}, "at_the_top": {"neighbours": {"N": {"count": 2, "shortest_Å": 2.0, "mean_Å": 2.02}, "Si": {"count": 3, "shortest_Å": 2.49, "mean_Å": 2.72}, "W": {"count": 4, "shortest_Å": 2.51, "mean_Å": 2.76}}, "charge_e": 0.93, "volume_Å³": 14.4, "moment_μB": 0.0, "atoms_near": "N 0.54 -0.90 1.71; N -1.62 0.96 0.76; Si 0.97 1.98 -1.16; W -2.09 0.64 -1.24; Si 0.95 -2.25 -0.99; W 2.56 -0.23 -0.90; W 0.55 -0.11 -2.73; W -1.51 -2.04 -1.64; N 2.63 0.84 1.24; Si 1.75 -0.05 2.50; Si -0.63 -1.73 2.53; Si -2.32 0.90 2.34; N -1.80 -0.58 3.06"}, "moving_most_across_the_top": "W, 4.3 Å from the guest", "at_the_end": {"neighbours": {"N": {"count": 2, "shortest_Å": 2.0, "mean_Å": 2.01}, "Si": {"count": 3, "shortest_Å": 2.49, "mean_Å": 2.73}, "W": {"count": 4, "shortest_Å": 2.5, "mean_Å": 2.75}}, "charge_e": 0.93, "volume_Å³": 14.3, "moment_μB": 0.0}, "jump_Å": 2.62, "neighbours_left_behind": 5, "other_atoms_that_moved_over_1_Å": ["Si 1.5"], "band": [[0.0, 0.0], [0.6, 0.64], [1.0, 0.72], [1.3, 1.38], [1.8, 2.46], [2.1, 2.67], [2.3, 3.0], [2.4, 3.23], [2.6, 3.22], [2.7, 3.25], [2.6, 2.87]], "other_bands'_tops_eV": ["3.56", "3.23 (to no well)", "3.52 (unfinished)", "4.18 (unfinished)", "3.67 (unfinished)", "3.83 (unfinished)"], "moved_with_spin": false, "rise_in_the_cell's_pressure_from_start_to_top_GPa": 2.34}, "notes_on_the_results": {"doubts": ["The motion across the top is chiefly that of other atoms, so the barrier of the hopping atom's own step may differ.", "The host settled by 0.9 eV around this guest, so its cell is no longer quite the one that other guests met."]}}, {"cell": 2, "solution_energy_eV": {"r²SCAN": 0.29, "PBEsol": -0.02, "RPBE": 0.41}, "barrier_eV": {"r²SCAN": 2.57, "PBEsol": 2.46, "RPBE": 2.34}, "top_over_the_element_eV": {"r²SCAN": 2.86, "PBEsol": 2.44, "RPBE": 2.75}, "end_over_start_eV": {"r²SCAN": 1.15, "PBEsol": 1.14, "RPBE": 1.06}, "log10_of_the_hop's_rate_per_s": {"100 °C": {"r²SCAN": -21.8, "PBEsol": -20.4, "RPBE": -18.7, "spread": 3.1}, "400 °C": {"r²SCAN": -6.1, "PBEsol": -5.3, "RPBE": -4.3, "spread": 1.8}}, "in_r²SCAN": {"start's_distance_from_the_void_Å": 1.9, "at_the_start": {"neighbours": {"N": {"count": 3, "shortest_Å": 2.12, "mean_Å": 2.27}, "Si": {"count": 3, "shortest_Å": 2.4, "mean_Å": 2.53}, "W": {"count": 5, "shortest_Å": 2.7, "mean_Å": 3.03}}, "charge_e": 0.77, "volume_Å³": 15.5, "moment_μB": 0.0, "cell's_moment_μB": 0.6, "atoms_near": "N 0.99 -0.26 -1.86; N -1.31 1.06 -1.54; N 0.07 1.16 2.10; Si -1.47 -1.74 0.76; Si 1.74 0.25 1.76; Si -0.53 -0.02 -2.65; W 2.32 -1.26 -0.60; W 0.90 -2.20 1.56; Si -0.63 -0.18 3.04; W 2.17 1.41 -1.74; W -0.10 2.79 -1.55; W -0.91 -2.80 -1.40; Si 1.76 2.91 0.41; N -1.51 -1.43 -2.78; N -1.01 3.35 0.05"}, "host_atoms_displaced_over_1_Å_at_the_start": {}, "rise_in_the_cell's_pressure_on_insertion_GPa": 0.1, "estimated_change_at_a_relaxed_volume_eV": {"solution_energy": 0.0, "barrier": -0.03}, "at_the_top": {"neighbours": {"N": {"count": 1, "shortest_Å": 2.08, "mean_Å": 2.08}, "Si": {"count": 3, "shortest_Å": 2.54, "mean_Å": 2.68}, "W": {"count": 7, "shortest_Å": 2.48, "mean_Å": 3.07}}, "charge_e": 0.58, "volume_Å³": 16.6, "moment_μB": 0.0, "atoms_near": "N 0.31 0.87 -1.87; W 0.07 -1.30 2.11; Si 0.85 1.24 2.05; Si -2.19 -0.92 0.98; W 2.11 -0.07 -1.50; W -1.81 -1.90 -1.23; Si -1.31 1.02 -2.41; N -2.11 2.11 -1.35; Si -0.04 -3.26 0.52; W 1.39 2.62 -1.45; W 2.69 -0.67 1.84; N -0.68 2.14 2.48; N -2.22 -0.43 -2.54; N 2.56 -1.98 -1.06; W 0.85 -2.75 -1.85; W 2.73 2.03 0.61; N 3.52 0.17 0.21"}, "moving_most_across_the_top": "the guest", "at_the_end": {"neighbours": {"N": {"count": 2, "shortest_Å": 2.13, "mean_Å": 2.14}, "Si": {"count": 3, "shortest_Å": 2.54, "mean_Å": 2.74}, "W": {"count": 6, "shortest_Å": 2.5, "mean_Å": 2.8}}, "charge_e": 0.67, "volume_Å³": 14.2, "moment_μB": 0.0}, "jump_Å": 2.29, "neighbours_left_behind": 5, "other_atoms_that_moved_over_1_Å": ["W 1.5"], "band": [[0.0, 0.0], [0.1, 0.34], [0.3, 1.38], [0.3, 1.51], [0.4, 1.52], [0.8, 2.24], [1.3, 2.56], [1.8, 1.98], [2.2, 1.52], [2.3, 1.08]], "other_bands'_tops_eV": ["2.56", "2.94 (unfinished)", "3.17 (unfinished)", "3.20 (unfinished)"], "moved_with_spin": false, "rise_in_the_cell's_pressure_from_start_to_top_GPa": 0.93}}, {"cell": 2, "solution_energy_eV": {"r²SCAN": -0.19, "PBEsol": -0.52, "RPBE": -0.04}, "barrier_eV": {"r²SCAN": 1.55, "PBEsol": 1.65, "RPBE": 1.47}, "top_over_the_element_eV": {"r²SCAN": 1.35, "PBEsol": 1.13, "RPBE": 1.43}, "end_over_start_eV": {"r²SCAN": 1.44, "PBEsol": 1.5, "RPBE": 1.39}, "log10_of_the_hop's_rate_per_s": {"100 °C": {"r²SCAN": -8.0, "PBEsol": -9.4, "RPBE": -6.9, "spread": 2.5}, "400 °C": {"r²SCAN": 1.6, "PBEsol": 0.8, "RPBE": 2.2, "spread": 1.4}}, "in_r²SCAN": {"start's_distance_from_the_void_Å": 1.2, "at_the_start": {"neighbours": {"N": {"count": 4, "shortest_Å": 2.08, "mean_Å": 2.17}, "Si": {"count": 1, "shortest_Å": 2.74, "mean_Å": 2.74}, "W": {"count": 8, "shortest_Å": 2.62, "mean_Å": 3.05}}, "charge_e": 1.09, "volume_Å³": 13.2, "moment_μB": 0.0, "atoms_near": "N 1.22 1.67 0.13; N 1.14 -0.89 1.65; N -0.94 1.47 1.34; N -1.56 -0.19 -1.54; W -0.25 -2.38 1.07; Si -1.20 1.57 -1.90; W 1.52 -1.17 -1.98; W 0.27 0.53 2.70; W 2.62 -1.48 0.38; W -0.95 -2.35 -1.73; W 1.21 2.20 -1.88; Si -2.51 1.78 0.72; W 0.49 3.10 1.37; N -2.31 2.44 -0.86; W -2.84 -1.17 1.79; N -3.52 0.36 0.59"}, "host_atoms_displaced_over_1_Å_at_the_start": {"N": 1}, "rise_in_the_cell's_pressure_on_insertion_GPa": 0.31, "estimated_change_at_a_relaxed_volume_eV": {"solution_energy": 0.0, "barrier": -0.03}, "at_the_top": {"neighbours": {"N": {"count": 5, "shortest_Å": 2.11, "mean_Å": 2.31}, "W": {"count": 8, "shortest_Å": 2.48, "mean_Å": 3.0}}, "charge_e": 0.98, "volume_Å³": 14.1, "moment_μB": 0.0, "atoms_near": "N -0.14 1.85 -1.01; N -0.34 -1.93 0.90; N 2.29 -0.41 0.18; N -2.29 0.53 0.30; W 1.88 1.29 -0.97; N 1.03 0.20 2.36; W -1.31 2.27 0.57; W 1.16 -2.40 -0.54; W -1.91 -0.88 1.75; Si 2.62 -0.18 1.86; W 0.15 1.99 2.55; W -0.11 1.37 -2.95; W -0.05 -1.85 -2.74"}, "moving_most_across_the_top": "the guest", "at_the_end": {"neighbours": {"N": {"count": 5, "shortest_Å": 2.09, "mean_Å": 2.21}, "Si": {"count": 1, "shortest_Å": 3.03, "mean_Å": 3.03}, "W": {"count": 6, "shortest_Å": 2.52, "mean_Å": 2.89}}, "charge_e": 1.2, "volume_Å³": 13.2, "moment_μB": 0.0}, "jump_Å": 2.23, "neighbours_left_behind": 6, "other_atoms_that_moved_over_1_Å": ["W 1.2"], "band": [[0.0, 0.0], [0.1, 0.18], [0.1, 0.23], [0.8, 0.29], [1.0, 0.17], [1.0, 0.61], [1.0, 0.27], [1.1, 0.3], [1.4, 1.09], [1.9, 1.49], [2.2, 1.43]], "other_bands'_tops_eV": ["1.49", "1.69 (unfinished)", "2.87 (unfinished)"], "moved_with_spin": false, "rise_in_the_cell's_pressure_from_start_to_top_GPa": 0.83}}, {"cell": 3, "doubts": ["Some of these results are doubtful; see the notes after them."], "solution_energy_eV": {"r²SCAN": -0.18, "PBEsol": -0.55, "RPBE": 0.0}, "barrier_eV": {"r²SCAN": 1.94, "PBEsol": 1.85, "RPBE": 2.1}, "top_over_the_element_eV": {"r²SCAN": 1.76, "PBEsol": 1.3, "RPBE": 2.1}, "end_over_start_eV": {"r²SCAN": 1.28, "PBEsol": 1.27, "RPBE": 1.27}, "log10_of_the_hop's_rate_per_s": {"100 °C": {"r²SCAN": -13.3, "PBEsol": -12.1, "RPBE": -15.4, "spread": 3.3}, "400 °C": {"r²SCAN": -1.3, "PBEsol": -0.7, "RPBE": -2.6, "spread": 1.9}}, "host_settled_by_eV": {"r²SCAN": 0.81}, "in_r²SCAN": {"start's_distance_from_the_void_Å": 2.7, "at_the_start": {"neighbours": {"N": {"count": 5, "shortest_Å": 2.02, "mean_Å": 2.15}, "Si": {"count": 1, "shortest_Å": 2.88, "mean_Å": 2.88}, "W": {"count": 6, "shortest_Å": 2.64, "mean_Å": 2.98}}, "charge_e": 1.39, "volume_Å³": 12.7, "moment_μB": 0.0, "atoms_near": "N 1.85 -0.59 0.54; N -1.54 1.10 0.76; N 0.94 -0.98 -1.69; N -0.87 -1.87 0.87; N 1.08 2.00 0.05; W 0.96 -2.46 -0.06; W -0.26 2.08 1.90; W 1.61 0.04 2.35; Si -0.38 -0.73 -2.76; N -0.55 1.01 -2.72; Si -2.88 0.12 1.15; W 0.73 2.19 -2.09; W -1.92 -2.41 -0.76; W -0.66 -1.39 2.88; Si 2.47 -0.35 -2.36; N -3.33 -0.85 -0.22; N 2.66 1.34 -1.82; N -1.84 -1.58 -2.59; Si 2.83 2.16 -0.32"}, "host_atoms_displaced_over_1_Å_at_the_start": {"N": 1, "W": 1}, "rise_in_the_cell's_pressure_on_insertion_GPa": 1.07, "estimated_change_at_a_relaxed_volume_eV": {"solution_energy": -0.06, "barrier": 0.06}, "at_the_top": {"neighbours": {"N": {"count": 6, "shortest_Å": 2.08, "mean_Å": 2.19}, "Si": {"count": 3, "shortest_Å": 2.8, "mean_Å": 2.87}, "W": {"count": 5, "shortest_Å": 2.73, "mean_Å": 3.13}}, "charge_e": 1.66, "volume_Å³": 12.6, "moment_μB": 0.0, "atoms_near": "N -0.69 0.17 -1.96; N 1.17 1.09 1.35; N -1.76 -0.02 1.18; N 1.25 -1.44 1.07; N 0.43 -1.96 -1.04; N 2.07 0.31 -1.12; W -0.67 1.02 2.45; Si -0.81 -1.59 -2.16; Si 2.58 1.15 0.30; Si 2.01 -1.42 -1.66; W 1.02 2.12 -1.91; W 0.46 2.99 0.95; W 1.15 -0.91 2.89; W 0.58 -3.39 0.55; N -1.27 -3.01 1.50"}, "moving_most_across_the_top": "W, 3.0 Å from the guest", "at_the_end": {"neighbours": {"N": {"count": 4, "shortest_Å": 1.92, "mean_Å": 2.08}, "Si": {"count": 1, "shortest_Å": 2.99, "mean_Å": 2.99}, "W": {"count": 3, "shortest_Å": 2.77, "mean_Å": 2.99}}, "charge_e": 1.55, "volume_Å³": 14.6, "moment_μB": 0.7, "cell's_moment_μB": 0.7, "moment's_size_in_each_method_μB": {"r²SCAN": 0.7, "PBEsol": 0.0, "RPBE": 0.4}}, "jump_Å": 2.29, "neighbours_left_behind": 8, "other_atoms_that_moved_over_1_Å": ["W 1.7"], "band": [[0.0, 0.0], [0.1, 0.12], [0.5, 1.09], [0.8, 1.39], [1.0, 1.52], [1.2, 1.9], [1.2, 1.67], [1.5, 1.78], [2.1, 1.44], [2.3, 1.15]], "other_bands'_tops_eV": ["2.09 (unfinished)", "2.35 (unfinished)", "2.57 (unfinished)", "2.57 (unfinished)", "2.57 (unfinished)"], "moved_with_spin": false, "rise_in_the_cell's_pressure_from_start_to_top_GPa": -1.04}, "notes_on_the_results": {"doubts": ["The host settled by 0.8 eV around this guest, so its cell is no longer quite the one that other guests met."]}}, {"cell": 3, "doubts": ["Some of these results are doubtful; see the notes after them."], "solution_energy_eV": {"PBEsol": 0.31, "RPBE": 0.69}, "barrier_eV": {"r²SCAN": 1.5, "PBEsol": 1.58, "RPBE": 1.49}, "top_over_the_element_eV": {"r²SCAN": 2.23, "PBEsol": 1.9, "RPBE": 2.18}, "end_over_start_eV": {"r²SCAN": 0.36, "PBEsol": 0.57, "RPBE": 0.46}, "log10_of_the_hop's_rate_per_s": {"100 °C": {"r²SCAN": -7.3, "PBEsol": -8.5, "RPBE": -7.3, "spread": 1.2}, "400 °C": {"r²SCAN": 1.9, "PBEsol": 1.3, "RPBE": 2.0, "spread": 0.7}}, "host_settled_by_eV": {"r²SCAN": 0.65}, "in_r²SCAN": {"start's_distance_from_the_void_Å": 0.2, "at_the_start": {"neighbours": {"N": {"count": 3, "shortest_Å": 2.06, "mean_Å": 2.1}, "Si": {"count": 4, "shortest_Å": 2.49, "mean_Å": 2.68}, "W": {"count": 4, "shortest_Å": 2.67, "mean_Å": 2.75}}, "charge_e": 0.92, "volume_Å³": 13.0, "moment_μB": 0.0, "atoms_near": "N 0.94 0.15 1.82; N -1.29 -1.67 -0.15; N -0.60 2.00 0.45; Si 0.80 1.27 -1.99; Si -2.25 -0.67 0.99; Si -0.09 -2.31 -1.18; W -0.85 1.04 2.31; W 2.36 -1.04 0.94; W -2.32 1.36 -0.60; W 1.98 -1.08 -1.68; N -0.90 1.45 -2.31; Si 0.80 2.96 0.21; N 1.04 -2.43 1.75; Si 0.60 -1.31 3.06; N 1.50 2.75 -1.40; N -2.82 -0.29 -2.01; N 1.99 2.65 1.34"}, "host_atoms_displaced_over_1_Å_at_the_start": {}, "rise_in_the_cell's_pressure_on_insertion_GPa": 1.59, "estimated_change_at_a_relaxed_volume_eV": {"solution_energy": -0.09, "barrier": 0.01}, "at_the_top": {"neighbours": {"N": {"count": 3, "shortest_Å": 2.05, "mean_Å": 2.22}, "Si": {"count": 3, "shortest_Å": 2.47, "mean_Å": 2.57}, "W": {"count": 6, "shortest_Å": 2.41, "mean_Å": 3.03}}, "charge_e": 0.85, "volume_Å³": 13.8, "moment_μB": 0.3, "cell's_moment_μB": 0.3, "moment's_size_in_each_method_μB": {"r²SCAN": 0.3, "PBEsol": 0.0, "RPBE": 0.0}, "atoms_near": "N -0.96 -0.68 1.67; N 0.03 1.83 1.18; W 0.56 -2.19 0.85; N -0.46 1.92 -1.45; Si 2.23 -0.55 -0.91; Si -1.25 2.29 0.11; Si -1.02 0.52 -2.37; W 0.18 -1.85 -1.87; N -2.50 1.18 0.31; W 1.86 1.81 -1.68; W -0.10 0.81 3.02; Si 1.69 2.45 1.22; W 2.75 -1.13 1.64; W -2.78 0.18 2.10; N 1.07 -3.37 -0.63"}, "moving_most_across_the_top": "the guest", "at_the_end": {"neighbours": {"N": {"count": 3, "shortest_Å": 2.14, "mean_Å": 2.33}, "Si": {"count": 4, "shortest_Å": 2.46, "mean_Å": 2.75}, "W": {"count": 6, "shortest_Å": 2.46, "mean_Å": 2.84}}, "charge_e": 0.65, "volume_Å³": 13.9, "moment_μB": 0.0}, "jump_Å": 2.79, "neighbours_left_behind": 6, "other_atoms_that_moved_over_1_Å": [], "band": [[0.0, 0.0], [0.2, 0.26], [0.6, 0.73], [1.2, 1.33], [1.6, 1.02], [1.7, 1.08], [2.1, 1.49], [2.8, 0.46], [2.8, 0.2], [2.8, 0.2], [2.8, 0.44]], "band's_warnings": ["neb_end_point"], "other_bands'_tops_eV": ["1.63", "1.95", "2.22 (unfinished)", "2.27 (unfinished)"], "moved_with_spin": false, "rise_in_the_cell's_pressure_from_start_to_top_GPa": -0.08}, "notes_on_the_results": {"doubts": ["The host settled by 0.7 eV around this guest, so its cell is no longer quite the one that other guests met."]}}], "run_times": ["a search for paths on the learned potential PET-MAD-S 1.6 (113 atoms): 4,472 s on 16 vCPUs (AMD EPYC).", "r²SCAN relaxations and elastic bands in our DFT code, for a guest in a void, 17 runs (113 atoms): 29 to 135 s each on one H200.", "searches for saddles and their ends with a learned potential, and not DFT, 9 runs (113 atoms): 43 to 163 s each on one shared H100.", "a search for paths on the learned potential PET-MAD-S 1.6, 4 runs (113 atoms): 1,729 to 3,107 s each on 4 vCPUs (AMD EPYC, Intel Xeon).", "searches for lower electronic states, and single points in r²SCAN, PBEsol and RPBE, in our DFT code, 10 runs (112 to 113 atoms): 28 to 123 s each on one H200.", "r²SCAN relaxations and elastic bands in our DFT code, for a guest in a void, 3 runs (113 atoms): 40 to 106 s each on one H100.", "searches for lower electronic states, and single points in r²SCAN, PBEsol and RPBE, in our DFT code, 3 runs (112 to 113 atoms): 30 to 112 s each on one H100.", "r²SCAN relaxation of an element's crystal in our DFT code (1 atoms): 9 s on 8 vCPUs (AMD EPYC).", "PBEsol relaxation of an element's crystal in our DFT code (1 atoms): 7 s on 8 vCPUs (AMD EPYC).", "RPBE relaxation of an element's crystal in our DFT code (1 atoms): 6 s on 8 vCPUs (AMD EPYC)."]}